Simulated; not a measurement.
{"reaction": "Sc(OtBu)3 + NH3 → Sc(NH2)(OtBu)2 + tBuOH", "what": "Exchange of OtBu in tris(tert-butoxo)scandium with NH3, in the gas", "ligands": {"OtBu": "tert-butoxo", "NH2": "amido"}, "about": "Each species is calculated as one uncharged molecule in vacuum, in its lowest form found, whatever its form in a real solid, liquid or vapour. Molecules are chosen to fill series, and some have never been made.", "series": ["Exchange of OtBu in M(OtBu)3 with NH3, in the gas", "Exchange of X in ScX3 with NH3, in the gas"], "method": {"program": "The DFT code, in Gaussian basis sets, with all electrons and scalar relativity (X2C).", "structures": "Shapes, conformers and spins were searched with the learned potential OrbMol-v2. The lowest few of each spin were then relaxed in PBE0-D3(BJ), which also gave the harmonic vibrations. That used x2c-TZVPPall on C and H, and the energies' basis on other atoms.", "energies": "Single points on those structures, each with a search for lower electronic states, in x2c-TZVPPall (quadruple zeta from K on) with added diffuse functions, and with no counterpoise correction. Open shells are unrestricted, and so is a singlet where that lowers it. Each species has the spin that is lowest in ωB97M-V, which is the main method. ωB97M(2) is a double hybrid.", "CCSD(T)": "On restricted Hartree–Fock orbitals, in x2c-TZVPPall, plus MP2's change on going to x2c-QZVPPall with added diffuse functions. Hf to Hg instead have cc-pwCVTZ-PP and cc-pwCVQZ-PP, with core potentials. The valence is correlated, with any shells just under it, and the rest is frozen. It isn't extrapolated to a complete basis.", "thermal_terms": "An ideal gas at 1 bar, of rigid rotors with PBE0-D3(BJ)'s unscaled harmonic vibrations. The entropy of modes under about 100 cm⁻¹ is damped by Grimme's formula. Only one conformer counts, so entropies and free energies of floppy molecules are rough. All the methods share these terms, and the spin–orbit shift.", "charges_and_bond_orders": "Intrinsic charges and spin populations come from the DFT code's own form of intrinsic atomic orbitals, and bond orders are Wiberg–Mayer indices in similar orbitals.", "spin_orbit_coupling": "Only degenerate radicals' first-order lowering is counted, from their PBE0 orbitals, or for a free atom from the DFT code's built-in PBE atom."}, "check_against_measurements": "This reaction counts as unchecked, as the check had too few cases like it. On 30 measured exchange enthalpies (nearly all the mean, per ligand, of replacing all of a centre's halides, methyls or hydrides with HF or water), ωB97M-V is off by a mean of 5 kJ/mol (11%), and passes the marks that were set beforehand.", "check_of_the_search": "Of 139 random reactions that were searched again, with 2.5 times the effort and other random starts, 0 of 263 species and 2 of 32 saddles came out over 4 kJ/mol lower. The largest fall in a barrier was 41 kJ/mol (13%). The reaction enthalpies moved by a mean of 0.1 kJ/mol (0.04%). That leaves out 1 whose repeat hadn't ended.", "products_less_reactants": {"enthalpy_at_298_K_kJ_per_mol": {"ωB97M-V": 74.3, "PBE0-D3(BJ)": 74.8, "r²SCAN-D4": 76.9, "ωB97M(2)": 79.6, "CCSD(T)": 81.2}, "agreement": "The 5 values agree on its sign. They span 7 kJ/mol, or 9% of ωB97M-V's.", "its_parts_kJ_per_mol": {"ωB97M-V electronic energy": 76.6, "spin–orbit shift": 0.0, "PBE0-D3(BJ) zero-point energy": 1.6, "heating to 298 K": -3.8}, "PBE0-D3(BJ)_entropy_at_298_K_J_per_mol_K": 13, "ωB97M-V_Gibbs_energy_at_1_bar_kJ_per_mol": {"298 K": 70, "500 K": 65, "700 K": 58}, "D3(BJ)_dispersion's_part_of_PBE0's_value_kJ_per_mol": 4.9}, "barrier": {"path": "One step, in the reactant's spin, in which one molecule of the co-reactant binds to the centre, and passes a hydrogen to the leaving ligand's donor atom. No other mechanism was searched, and one may be faster. Any complex of the two reactants isn't calculated here. Where a Lewis acid meets a base such as NH3 or H2O, the barrier from their complex can be higher by 100 kJ/mol or more.", "search": "It's the lowest found in 48 tries with the learned potential OrbMol-v2, refined in PBE0-D3(BJ). Only the potential's own saddle, which lies close by, was followed downhill to both sides.", "check_against_measurements": "This kind of step is unchecked, as the check had no such case. A check on 9 measured activation energies (of β-hydride elimination from alkyls of B, Al and Ga, and of the decay of SiH4, Si2H6 and GeH4) missed its marks, as only 5 gave a saddle in PBE0. With ωB97M-V added for such saddles, 9 of the same cases give one, and ωB97M-V is off by a mean of 10 kJ/mol (6.3%), and most on Si2H6, whose saddle lies under its products. Its changes between like molecules are 83% off, and too few are clear for a verdict.", "notes": ["The saddle lies below the separate reactants, which first bind to each other.", "In enthalpy the saddle lies below the separate products, so parting those takes more than this barrier."], "from_the_separate_reactants_to_the_saddle_without_tunnelling": {"enthalpy_at_298_K_kJ_per_mol": {"ωB97M-V": -31.6, "PBE0-D3(BJ)": -37.4, "r²SCAN-D4": -35.4, "ωB97M(2)": -29.9}, "agreement": "The 4 values agree on its sign. They span 7 kJ/mol, or 24% of ωB97M-V's.", "its_parts_kJ_per_mol": {"ωB97M-V electronic energy": -24.3, "spin–orbit shift": 0.0, "PBE0-D3(BJ) zero-point energy": -1.8, "heating to 298 K": -5.5}, "PBE0-D3(BJ)_entropy_at_298_K_J_per_mol_K": -187, "ωB97M-V_Gibbs_energy_at_1_bar_kJ_per_mol": {"298 K": 24, "500 K": 62, "700 K": 100}, "D3(BJ)_dispersion's_part_of_PBE0's_value_kJ_per_mol": -17.9}, "saddle_in_PBE0-D3(BJ)": {"imaginary_wavenumber_cm⁻¹": 667, "breaking": [{"bond": "N–H", "length_Å": 1.454, "order": 0.34}, {"bond": "Sc–O", "length_Å": 2.127, "order": 0.38}], "forming": [{"bond": "O–H", "length_Å": 1.118, "order": 0.49}, {"bond": "Sc–N", "length_Å": 2.147, "order": 0.54}], "moving_hydrogen's_intrinsic_charge_e": 0.34, "centre's_intrinsic_charge_e": 1.38, "atoms_Å": "Sc 0.000 0.000 0.000; C -1.199 2.208 -3.130; C -0.205 2.542 -2.024; C -0.625 3.821 -1.308; C 1.196 2.700 -2.605; O -0.197 1.496 -1.099; H -0.904 1.284 -3.632; H -1.249 3.005 -3.875; H -2.195 2.066 -2.706; H -0.648 4.671 -1.994; H -1.619 3.697 -0.875; H 0.075 4.046 -0.502; H 1.234 3.511 -3.336; H 1.910 2.919 -1.809; H 1.504 1.775 -3.097; C -1.175 -3.340 1.192; C -2.029 -2.597 0.173; C -3.508 -2.783 0.467; C -1.695 -3.054 -1.237; O -1.738 -1.202 0.239; H -1.402 -3.001 2.205; H -0.115 -3.167 0.996; H -1.364 -4.414 1.144; H -4.108 -2.224 -0.252; H -3.788 -3.837 0.410; H -3.746 -2.419 1.469; H -2.271 -2.482 -1.966; H -1.927 -4.113 -1.367; H -0.631 -2.912 -1.439; C 3.758 -1.329 0.642; C 2.793 -1.562 -0.515; C 3.289 -0.845 -1.766; C 2.651 -3.055 -0.787; O 1.541 -1.050 -0.161; H 3.848 -0.260 0.846; H 4.751 -1.723 0.416; H 3.386 -1.820 1.543; H 3.367 0.227 -1.579; H 4.268 -1.216 -2.076; H 2.586 -0.997 -2.588; H 1.946 -3.224 -1.603; H 2.276 -3.566 0.102; H 3.609 -3.501 -1.062; N -0.746 0.183 2.005; H -1.561 -0.752 1.247; H -1.229 1.005 2.343; H -0.265 -0.225 2.796"}}, "rates": {"method": "Transition-state theory for this one path, with no tunnelling or recrossing, for a free precursor molecule in 100 Pa of the co-reactant. It's capped where the step or its reverse would outrun the collisions of hard spheres 5 Å across. Where the two bind by over about 90 kJ/mol, most of the precursor can be held as their complex, and reacts more slowly than this. It's the forward rate alone, in the high-pressure limit, so a small molecule at a reactor's pressure can be far slower, and a surface far faster. The rates aren't checked against measurements, and an error of 10 kJ/mol changes one 8-fold at 300 °C. The methods share their entropies, whose error can be tenfold too, and isn't in the spread.", "200 °C": {"log10_of_the_rate_per_s": {"ωB97M-V": -0.5, "PBE0-D3(BJ)": -0.6, "r²SCAN-D4": -0.8, "ωB97M(2)": -1.1}, "spread_across_methods_in_powers_of_ten": 0.6, "in_ωB97M-V": {"set_by": "the products' parting", "ΔH_kJ_per_mol": 75, "log10_of_the_prefactor_of_exp(−ΔH/RT)_per_s": 7.7}}, "300 °C": {"log10_of_the_rate_per_s": {"ωB97M-V": 1.0, "PBE0-D3(BJ)": 0.9, "r²SCAN-D4": 0.7, "ωB97M(2)": 0.5}, "spread_across_methods_in_powers_of_ten": 0.5, "in_ωB97M-V": {"set_by": "the products' parting", "ΔH_kJ_per_mol": 75, "log10_of_the_prefactor_of_exp(−ΔH/RT)_per_s": 7.8}}, "400 °C": {"log10_of_the_rate_per_s": {"ωB97M-V": 2.0, "PBE0-D3(BJ)": 2.0, "r²SCAN-D4": 1.8, "ωB97M(2)": 1.6}, "spread_across_methods_in_powers_of_ten": 0.4, "in_ωB97M-V": {"set_by": "the products' parting", "ΔH_kJ_per_mol": 75, "log10_of_the_prefactor_of_exp(−ΔH/RT)_per_s": 7.9}}}, "species": [{"species": "Sc(OtBu)3", "name": "tris(tert-butoxo)scandium", "formula": "C12H27O3Sc", "spin": "singlet", "starts_relaxed": {"by the learned potential": 48, "by DFT, until clearly higher": 2}, "in_PBE0-D3(BJ)": {"bonds_to_the_centre": [{"ligand": "OtBu", "count": 3, "distances_Å": {"Sc–O": 1.871}, "bond_order": 0.89, "relaxed_force_constant_N_per_m": 344, "ligand's_intrinsic_charge_e": -0.47}], "angles_degrees": {"O–Sc–O": [120]}, "centre's_charge_e": {"intrinsic": 1.41, "Bader": 2.1}, "dipole_moment_D": 0.03, "highest_filled_level_eV": -7.12, "orbital_gap_eV": 5.81, "zero_point_energy_kJ_per_mol": 986.4, "entropy_at_298_K_J_per_mol_K": 688, "strongest_harmonic_infrared_bands_[cm⁻¹,km/mol]": [[573, 238], [1071, 1060], [1233, 905], [3127, 270], [3131, 245]], "atoms_Å": "Sc 0.000 0.000 0.000; C -1.790 2.879 -2.167; C -0.677 2.991 -1.131; C -1.130 3.863 0.034; C 0.581 3.571 -1.766; O -0.389 1.713 -0.644; H -1.471 2.240 -2.993; H -2.055 3.858 -2.572; H -2.680 2.438 -1.714; H -1.371 4.875 -0.298; H -2.018 3.432 0.502; H -0.340 3.926 0.785; H 0.403 4.574 -2.158; H 1.383 3.625 -1.027; H 0.916 2.934 -2.587; C -1.846 -3.275 1.447; C -2.423 -2.078 0.701; C -3.450 -1.358 1.569; C -3.066 -2.530 -0.606; O -1.387 -1.189 0.403; H -1.370 -2.947 2.373; H -1.092 -3.772 0.833; H -2.623 -4.001 1.697; H -3.841 -0.487 1.041; H -4.285 -2.014 1.823; H -2.984 -1.019 2.496; H -3.455 -1.667 -1.149; H -3.888 -3.225 -0.424; H -2.326 -3.029 -1.234; C 3.619 -0.378 1.717; C 3.109 -0.927 0.390; C 3.932 -0.363 -0.763; C 3.172 -2.450 0.391; O 1.779 -0.530 0.227; H 3.552 0.712 1.723; H 4.660 -0.661 1.890; H 3.016 -0.766 2.540; H 3.860 0.726 -0.777; H 4.984 -0.641 -0.673; H 3.556 -0.744 -1.714; H 2.789 -2.842 -0.554; H 2.558 -2.849 1.201; H 4.196 -2.806 0.523"}}, {"species": "NH3", "name": "ammonia", "formula": "H3N", "smiles": "N", "spin": "singlet"}, {"species": "Sc(NH2)(OtBu)2", "name": "amidobis(tert-butoxo)scandium", "formula": "C8H20NO2Sc", "spin": "singlet", "starts_relaxed": {"by the learned potential": 40, "by DFT, until clearly higher": 2}, "in_PBE0-D3(BJ)": {"bonds_to_the_centre": [{"ligand": "NH2", "count": 1, "distances_Å": {"Sc–N": 1.997}, "bond_order": 0.94, "relaxed_force_constant_N_per_m": 265, "ligand's_intrinsic_charge_e": -0.47}, {"ligand": "OtBu", "count": 2, "distances_Å": {"Sc–O": 1.871}, "bond_order": 0.91, "relaxed_force_constant_N_per_m": 336, "ligand's_intrinsic_charge_e": -0.46}], "angles_degrees": {"N–Sc–O": [118], "O–Sc–O": [125]}, "centre's_charge_e": {"intrinsic": 1.4, "Bader": 2.07}, "dipole_moment_D": 0.53, "highest_filled_level_eV": -6.7, "orbital_gap_eV": 5.47, "zero_point_energy_kJ_per_mol": 722.4, "entropy_at_298_K_J_per_mol_K": 571, "strongest_harmonic_infrared_bands_[cm⁻¹,km/mol]": [[641, 217], [1068, 539], [1232, 415], [1260, 222], [3127, 203]], "atoms_Å": "Sc 0.000 0.000 0.000; N -1.869 -0.703 -0.028; H -2.580 -0.500 -0.718; H -2.280 -1.339 0.642; C 2.592 -2.275 2.104; C 2.076 -0.865 2.364; C 3.218 0.140 2.264; C 1.424 -0.789 3.739; O 1.114 -0.556 1.396; H 3.047 -2.333 1.113; H 1.767 -2.989 2.146; H 3.340 -2.566 2.844; H 3.667 0.103 1.270; H 2.845 1.152 2.435; H 3.996 -0.069 3.002; H 2.137 -1.030 4.530; H 0.591 -1.492 3.798; H 1.038 0.217 3.917; C 2.540 2.193 -2.062; C 1.048 2.034 -2.327; C 0.816 1.447 -3.714; C 0.343 3.379 -2.201; O 0.508 1.159 -1.378; H 3.041 1.225 -2.135; H 3.001 2.873 -2.782; H 2.705 2.589 -1.058; H -0.252 1.309 -3.889; H 1.214 2.101 -4.493; H 1.306 0.475 -3.798; H -0.730 3.257 -2.361; H 0.497 3.793 -1.202; H 0.723 4.096 -2.932"}}, {"species": "tBuOH", "name": "tert-butanol", "formula": "C4H10O", "smiles": "CC(C)(C)O", "spin": "singlet"}], "run_times": ["search over shapes, conformers and spins, with the learned potential OrbMol-v2, 4 runs (4 to 43 atoms): 11 to 465 s each on 4 vCPUs (AMD EPYC).", "PBE0-D3(BJ) relaxations and vibrations, in the DFT code, 2 runs (32 to 43 atoms): 393 to 772 s each on 16 vCPUs (AMD EPYC).", "single points in four functionals, with PBE0's charges and bond orders, in the DFT code, 3 runs (32 to 47 atoms): 170 to 408 s each on 16 vCPUs (AMD EPYC).", "PBE0-D3(BJ) relaxations and vibrations, in the DFT code, 2 runs (4 to 15 atoms): 7 to 30 s each on 4 vCPUs (AMD EPYC).", "single points in four functionals, with PBE0's charges and bond orders, in the DFT code, 2 runs (4 to 15 atoms): 15 to 38 s each on 4 vCPUs (AMD EPYC).", "CCSD(T) in a triple-zeta basis, and MP2 in a quadruple-zeta one, in the DFT code, 2 runs (32 to 43 atoms): 48 to 166 s each on one H200.", "CCSD(T) in a triple-zeta basis, and MP2 in a quadruple-zeta one, in the DFT code (4 atoms): 3 s on 4 vCPUs (AMD EPYC).", "CCSD(T) in a triple-zeta basis, and MP2 in a quadruple-zeta one, in the DFT code (15 atoms): 28 s on 16 vCPUs (AMD EPYC).", "search for the saddle point, with the learned potential OrbMol-v2 (47 atoms): 2,471 s on 4 vCPUs (AMD EPYC).", "PBE0-D3(BJ) saddle search and vibrations, in the DFT code (47 atoms): 561 s on 16 vCPUs (AMD EPYC)."]}